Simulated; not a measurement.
{"material": "amorphous SiO₂/largely crystalline HfO₂ with an oxide layer of Ba, at 3.6×10¹⁴ cations/cm²", "family": "thinner and thicker dipole layers between amorphous silica and largely crystalline hafnia", "design": {"dopant": "Ba", "codopant": null, "share": 50, "cations": 4}, "added_cations_1e14_per_cm2": {"Ba": 3.63}, "method": "Learned potentials made this structure. NEP89 quenched the two films, and PET-MAD relaxed them, and then, with every mass set to 25 u, melted the middle of the stack at 5000 K, held it at 3200 K for 4.5 ps, cooled it to 1400 K in 9 ps and then to 100 K, and relaxed it. r²SCAN at 500 eV (PAW, Γ point, dipole correction) then relaxed it for up to 12 steps, towards 0.12 eV/Å. Atoms tagged 0 stayed where the potentials put them, and those tagged 2 moved as one body. The undoped stacks' and crystalline oxides' values were calculated beforehand in the DFT code, with the same PAW files. A threshold shift is the vacuum step of a blank, which is the same stack with a layer of HfO₂, less this stack's. The blank's layer has as many cations as this one. What HSE06 adds to the blank is taken from a blank with eight. No cell was tested for whether bonds still join the silica to the hafnia.", "check_against_measurements": "At this dose the method failed its check. With La, Al and Y, mean shifts from the blank were 0.165 V off, where predicting no shift gives 0.166, though the three came out in the measured order. From the stack with no layer, which wasn't the check's zero, they were 0.05 V off. The measured values were interpolated or scaled from other doses, and the other elements and quantities are unchecked at this one. No measured shift was compared for Ba.", "limits": "There is no silicon channel, gate metal or fixed charge, and the layer was put at the interface by hand. The potentials have no explicit long-range electrostatics. PET-MAD's energies favour large dipoles more than r²SCAN's do, so it probably exaggerates differences between layers. The slab's free faces can set its gap. The melt's height is fixed by an assumed volume for each oxide, which the added thickness mostly repeats.", "note": "This is one small glass. Its step scatters from glass to glass by 0.6 to 1.2 V, depending on the layer, so only the mean of many is a prediction. A state's shares are as the DFT code divides it among the atoms, and another division would give other shares.", "zero_of_the_shifts": "The blank only adds HfO₂ to HfO₂, which should shift nothing, yet its vacuum step lies 0.21 ± 0.05 V from that of the stack with no layer, for an unknown cause. So the zero of these shifts is unsure by about that much, and those from the blank were mostly more negative than the measured ones.", "threshold_shift_of_all_cells_V": {"mean": -0.871, "standard_error": 0.087, "cells": 127, "mean_from_the_stack_with_no_layer": -0.658}, "r2SCAN": {"vacuum_step_hafnia_less_silica_eV": -1.92, "slab_gap_eV": 3.509, "highest_filled_state_shares": {"O": 0.94, "Si": 0.05, "Hf": 0.0, "Ba": 0.01}, "lowest_empty_state_shares": {"O": 0.44, "Si": 0.0, "Hf": 0.53, "Ba": 0.03}, "threshold_shift_V": 0.837, "largest_force_left_eV_per_angstrom": 0.109, "dopants": {"Ba": {"effective_coordination_number": 5.88, "oxygen_bond_angstrom": 2.78, "share_of_its_oxygens_on_Si": 0.57, "share_of_its_oxygens_on_Hf": 0.48}}, "Si_O_Si_bridges": 46, "oxygens_on_one_Si": 5, "O_O_bonds": 0}, "structure_from_the_learned_potentials": {"cell_angstrom": [10.5, 10.5, 28.0], "elements": "O O Si Si Si Si O Si O O O Si O O O O O O O O Si Si Si Si O O O O O O O Si O O O O O O Si O Si O O O Si Si Si Si O O Si Si Si O O O Si O O O O O O Si Si Si O O O O O O Hf O O O Hf O Hf O O Hf Hf O Hf O O O O Hf O Hf Hf O O O O O O O O O O O O O O O O Hf O O Hf Hf O Hf O O O O Hf Hf Hf O Hf Hf Hf Hf O O O O O O Hf O O O O Hf Hf O O Hf Ba O Ba Ba O O O Ba", "tags": "01000011111001110101001001000010001001101101101111101111101100010011000011211122222122212221112211222121211111121222211212121221121122211211212111111111", "positions_angstrom": [[1.488, 1.186, 6.901], [3.617, 1.188, 10.142], [5.208, 3.607, 6.245], [2.001, 6.512, 8.466], [0.108, 1.765, 7.595], [2.524, 10.424, 6.675], [10.483, 3.462, 11.187], [7.2, 2.139, 12.321], [2.321, 3.462, 10.038], [3.445, 0.335, 12.858], [6.532, 3.57, 12.815], [10.142, 4.735, 7.895], [2.964, 9.984, 8.193], [8.599, 7.478, 10.0], [5.028, 9.66, 10.118], [6.093, 1.052, 11.806], [0.076, 7.246, 5.101], [10.165, 9.6, 10.116], [6.92, 10.474, 6.113], [6.628, 6.273, 12.37], [5.449, 0.636, 6.447], [6.545, 5.991, 6.386], [3.384, 4.309, 11.095], [3.738, 6.014, 6.11], [5.057, 3.62, 7.861], [6.58, 4.493, 10.317], [7.717, 6.801, 5.63], [5.443, 2.107, 5.768], [2.614, 6.814, 5.277], [1.752, 9.341, 5.743], [2.264, 7.141, 9.914], [5.653, 4.68, 8.924], [9.348, 0.839, 7.086], [1.266, 7.563, 7.469], [4.506, 5.092, 12.143], [9.539, 5.99, 7.074], [3.376, 6.123, 7.695], [2.471, 7.887, 12.512], [9.007, 3.924, 10.652], [9.103, 8.836, 6.216], [6.161, 10.016, 11.213], [0.314, 1.821, 9.184], [10.342, 3.314, 7.115], [8.169, 2.6, 11.102], [6.044, 4.858, 11.872], [9.23, 7.217, 6.03], [3.181, 1.406, 11.723], [7.011, 7.694, 12.975], [4.257, 4.904, 9.772], [9.095, 4.336, 9.1], [1.08, 2.548, 10.396], [4.172, 0.146, 9.072], [1.895, 6.843, 11.474], [8.846, 5.27, 11.582], [0.26, 7.001, 11.606], [6.046, 8.897, 12.428], [9.184, 6.859, 11.363], [7.96, 9.428, 8.31], [1.511, 1.453, 11.53], [7.681, 9.872, 10.768], [6.523, 4.466, 5.819], [3.907, 4.44, 5.682], [3.986, 0.092, 5.927], [8.718, 9.142, 9.732], [1.427, 7.761, 5.853], [8.323, 10.082, 6.884], [3.619, 2.923, 12.07], [2.142, 5.263, 11.769], [5.176, 6.732, 5.919], [1.083, 5.178, 8.506], [6.45, 5.825, 8.037], [5.37, 0.556, 8.066], [7.545, 1.521, 18.658], [7.063, 8.433, 17.527], [7.449, 4.297, 21.077], [1.865, 9.775, 15.342], [1.853, 1.292, 15.917], [10.139, 7.371, 15.422], [7.45, 8.078, 22.456], [0.454, 6.831, 20.874], [3.949, 4.302, 21.086], [5.7, 5.413, 21.36], [3.948, 8.08, 22.461], [0.322, 5.101, 17.268], [5.7, 0.169, 21.368], [0.449, 4.301, 21.086], [9.199, 1.532, 22.848], [2.356, 3.331, 15.499], [2.198, 1.536, 22.856], [3.949, 2.832, 22.48], [5.7, 1.534, 22.846], [8.772, 4.234, 17.42], [7.471, 6.968, 18.717], [0.296, 0.439, 17.007], [2.2, 9.229, 22.892], [2.199, 3.981, 22.899], [2.194, 5.537, 19.203], [9.449, 2.707, 18.575], [9.196, 3.977, 22.898], [0.452, 9.555, 21.076], [3.942, 1.583, 20.893], [3.814, 0.882, 16.666], [2.198, 6.786, 22.839], [9.593, 7.984, 17.991], [7.448, 1.579, 20.891], [1.764, 2.453, 17.85], [7.942, 1.51, 13.622], [5.707, 6.08, 19.143], [7.844, 6.011, 16.928], [4.001, 10.466, 18.412], [0.364, 1.571, 14.567], [3.937, 6.831, 20.875], [8.211, 7.907, 15.972], [0.451, 8.079, 22.461], [5.701, 9.225, 22.888], [2.199, 0.175, 21.374], [7.449, 9.552, 21.069], [9.083, 5.612, 19.227], [2.164, 0.174, 19.239], [3.948, 9.556, 21.076], [2.139, 4.289, 17.241], [0.449, 2.832, 22.48], [3.865, 6.711, 18.599], [9.2, 6.782, 22.828], [0.368, 1.298, 18.84], [9.199, 5.412, 21.36], [2.199, 5.419, 21.365], [0.496, 8.815, 16.447], [5.777, 0.499, 19.172], [5.702, 3.978, 22.898], [7.496, 1.106, 16.714], [6.8, 7.746, 14.564], [5.698, 6.784, 22.826], [0.451, 1.584, 20.893], [7.449, 2.83, 22.476], [1.718, 7.677, 17.65], [9.135, 0.292, 19.278], [9.198, 9.222, 22.886], [4.217, 8.573, 18.07], [8.964, 1.222, 15.321], [9.201, 0.169, 21.369], [7.006, 3.375, 17.988], [7.448, 6.825, 20.872], [0.371, 6.621, 18.714], [0.474, 9.732, 12.529], [9.126, 9.68, 15.453], [0.452, 4.132, 13.765], [4.007, 8.829, 14.253], [8.972, 3.31, 15.696], [8.594, 7.799, 12.596], [3.83, 5.35, 17.124], [5.592, 2.993, 15.787]]}, "structure_after_r2SCAN": {"cell_angstrom": [10.5, 10.5, 28.0], "elements": "O O Si Si Si Si O Si O O O Si O O O O O O O O Si Si Si Si O O O O O O O Si O O O O O O Si O Si O O O Si Si Si Si O O Si Si Si O O O Si O O O O O O Si Si Si O O O O O O Hf O O O Hf O Hf O O Hf Hf O Hf O O O O Hf O Hf Hf O O O O O O O O O O O O O O O O Hf O O Hf Hf O Hf O O O O Hf Hf Hf O Hf Hf Hf Hf O O O O O O Hf O O O O Hf Hf O O Hf Ba O Ba Ba O O O Ba", "tags": "01000011111001110101001001000010001001101101101111101111101100010011000011211122222122212221112211222121211111121222211212121221121122211211212111111111", "positions_angstrom": [[1.488, 1.186, 6.901], [3.698, 1.205, 10.155], [5.208, 3.607, 6.245], [2.001, 6.512, 8.466], [0.108, 1.765, 7.595], [2.524, 10.424, 6.675], [10.458, 3.382, 11.212], [7.204, 2.031, 12.172], [2.293, 3.453, 10.049], [3.522, 0.407, 12.899], [6.498, 3.425, 12.728], [10.142, 4.735, 7.895], [2.964, 9.984, 8.193], [8.612, 7.412, 9.929], [4.994, 9.584, 10.047], [6.086, 0.938, 11.719], [0.076, 7.246, 5.101], [10.174, 9.535, 10.082], [6.92, 10.474, 6.113], [6.686, 6.082, 12.589], [5.449, 0.636, 6.447], [6.545, 5.991, 6.386], [3.376, 4.308, 11.08], [3.738, 6.014, 6.11], [5.057, 3.62, 7.861], [6.576, 4.517, 10.314], [7.717, 6.801, 5.63], [5.443, 2.107, 5.768], [2.614, 6.814, 5.277], [1.752, 9.341, 5.743], [2.27, 7.164, 9.901], [5.653, 4.68, 8.924], [9.348, 0.839, 7.086], [1.266, 7.563, 7.469], [4.516, 5.087, 12.131], [9.539, 5.99, 7.074], [3.376, 6.123, 7.695], [2.426, 7.915, 12.504], [9.014, 3.872, 10.619], [9.103, 8.836, 6.216], [6.142, 9.899, 11.129], [0.296, 1.806, 9.186], [10.342, 3.314, 7.115], [8.118, 2.551, 10.936], [6.042, 4.784, 11.875], [9.23, 7.217, 6.03], [3.212, 1.408, 11.718], [6.974, 7.615, 12.92], [4.245, 4.892, 9.761], [9.102, 4.333, 9.091], [1.078, 2.505, 10.404], [4.172, 0.146, 9.072], [1.892, 6.867, 11.45], [8.853, 5.22, 11.548], [0.248, 6.952, 11.588], [5.959, 8.705, 12.255], [9.184, 6.808, 11.302], [7.96, 9.428, 8.31], [1.555, 1.374, 11.476], [7.684, 9.771, 10.758], [6.523, 4.466, 5.819], [3.907, 4.44, 5.682], [3.986, 0.092, 5.927], [8.727, 9.084, 9.702], [1.427, 7.761, 5.853], [8.323, 10.082, 6.884], [3.607, 2.936, 12.063], [2.156, 5.29, 11.74], [5.176, 6.732, 5.919], [1.083, 5.178, 8.506], [6.45, 5.825, 8.037], [5.37, 0.556, 8.066], [7.486, 1.673, 18.357], [7.078, 8.588, 17.309], [7.371, 4.465, 20.776], [1.896, 9.939, 15.17], [1.858, 1.469, 15.642], [10.235, 7.517, 15.19], [7.372, 8.246, 22.155], [0.376, 6.999, 20.573], [3.871, 4.47, 20.785], [5.622, 5.581, 21.059], [3.869, 8.248, 22.16], [0.282, 5.225, 16.959], [5.622, 0.337, 21.067], [0.371, 4.47, 20.785], [9.121, 1.7, 22.547], [2.42, 3.496, 15.264], [2.12, 1.704, 22.555], [3.871, 3.0, 22.179], [5.621, 1.702, 22.545], [8.698, 4.361, 17.117], [7.354, 7.064, 18.434], [0.227, 0.648, 16.699], [2.121, 9.397, 22.592], [2.121, 4.149, 22.598], [2.127, 5.667, 18.916], [9.387, 2.881, 18.306], [9.118, 4.145, 22.597], [0.374, 9.724, 20.775], [3.864, 1.751, 20.592], [3.824, 1.093, 16.432], [2.12, 6.954, 22.538], [9.616, 8.161, 17.699], [7.37, 1.747, 20.59], [1.725, 2.629, 17.586], [8.044, 1.425, 13.403], [5.595, 6.23, 18.848], [7.846, 6.167, 16.643], [3.946, 10.645, 18.146], [0.398, 1.778, 14.316], [3.859, 7.0, 20.574], [8.268, 8.075, 15.781], [0.373, 8.247, 22.16], [5.623, 9.393, 22.587], [2.121, 0.343, 21.072], [7.371, 9.72, 20.768], [9.016, 5.758, 18.935], [2.08, 0.321, 18.935], [3.87, 9.724, 20.775], [2.119, 4.459, 16.979], [0.371, 3.0, 22.179], [3.743, 6.936, 18.288], [9.122, 6.95, 22.527], [0.306, 1.477, 18.542], [9.121, 5.58, 21.059], [2.121, 5.587, 21.064], [0.521, 8.974, 16.234], [5.719, 0.672, 18.891], [5.624, 4.146, 22.598], [7.506, 1.204, 16.447], [6.77, 7.879, 14.485], [5.619, 6.953, 22.525], [0.373, 1.752, 20.592], [7.371, 2.998, 22.175], [1.744, 7.812, 17.459], [9.084, 0.455, 18.982], [9.12, 9.39, 22.585], [4.207, 8.774, 17.717], [9.032, 1.344, 15.126], [9.123, 0.337, 21.068], [6.939, 3.517, 17.653], [7.37, 6.993, 20.571], [0.308, 6.739, 18.422], [0.391, 9.736, 12.501], [9.189, 9.796, 15.176], [0.378, 4.425, 13.671], [4.03, 8.846, 14.228], [8.918, 3.444, 15.404], [8.55, 7.736, 12.518], [3.758, 5.607, 16.812], [5.45, 3.108, 15.425]]}, "run_times": ["melt and quench of 2 cells with the learned potential PET-MAD, 64 runs (152 atoms): 2,449 to 5,325 s each on 4 vCPUs (AMD EPYC, Intel Xeon).", "r²SCAN relaxation, 127 runs (152 atoms): 85 to 1,193 s each on 16 vCPUs (AMD EPYC, Intel Xeon).", "HSE06 single point, 4 runs (152 atoms): 328 to 542 s each on 16 vCPUs (AMD EPYC)."]}